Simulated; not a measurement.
{"formula": "C4H5AgN4O3", "space_group": "P2_1", "property": "refractive index and optical absorption", "method": {"name": "r²SCAN+rVV10 by independent particles, moved to HSE06's gap, without excitons, local fields, phonons or spin–orbit coupling", "program": "dft", "known_error": "In our tests on 54 crystals with direct gaps over 1.2 eV, it missed the refractive index measured below the gap by 3% on average, while Abbe numbers were about a quarter too high, and absorption near the edge was often only half the measured."}, "notes": ["Local fields would lower the index and the absorption most for light polarised perpendicular to its layers. In our tests on four layered semiconductors, that index less the one within the layers was 0.2 to 0.6 too high, so a large birefringence may be half the real one, and a small one many times too small or of the wrong sign.", "The onsets share the error of HSE06's gap. In our tests on 80 compounds of Cu or Ag, HSE06 missed the measured gap by 0.35 eV on average, and was usually too narrow.", "Coordinates of k are in the reciprocal axes of the conventional cell.", "The remaining notes are on the crystal's structure and ground state.", "r²SCAN+rVV10 puts Cu's and Ag's filled d levels too high, so such a compound's gap is typically 0.6 to 1.1 eV too narrow, and can close."], "values": {"refractive_index_at_long_wavelengths": 1.84, "electronic_permittivity": 3.37, "refractive_index_at_589_nm": 1.89, "refractive_index_at_589_nm_by_polarisation": {"nearly perpendicular to the bc plane": 1.66, "at 6° from c": 1.94, "along b": 2.06}, "birefringence_at_long_wavelengths": 0.352, "birefringence_at_589_nm": 0.4, "abbe_number": 18, "onset_of_direct_absorption_at_1_per_μm_eV": 3.52, "onset_above_band_gap_eV": 0.21, "onset_of_direct_absorption_at_10_per_μm_eV": 3.94, "direct_absorption_at_589_nm_per_μm": 0, "efficiency_of_an_ideal_solar_cell_0.5_μm_thick_by_direct_absorption_percent": 1.0}, "structure": {"cell": {"a": 3.482, "b": 15.389, "c": 12.691, "beta": 97.88}, "sites": [["Ag", "2a", 0.0377, 0.0009, 0], ["Ag", "2a", 0.4139, 0.8717, 0.4875], ["C", "2a", 0.2164, 0.0206, 0.7675], ["C", "2a", 0.2595, 0.5197, 0.777], ["C", "2a", 0.2855, 0.9912, 0.6694], ["C", "2a", 0.3321, 0.3818, 0.8459], ["C", "2a", 0.3806, 0.4906, 0.6846], ["C", "2a", 0.4151, 0.8887, 0.8402], ["C", "2a", 0.4896, 0.858, 0.7396], ["C", "2a", 0.4639, 0.3514, 0.7517], ["O", "2a", 0.0675, 0.7733, 0.9947], ["O", "2a", 0.0401, 0.2582, 0.4696], ["O", "2a", 0.1269, 0.6657, 0.4147], ["O", "2a", 0.1352, 0.1203, 0.4497], ["O", "2a", 0.1595, 0.154, 0.0811], ["O", "2a", 0.2092, 0.6492, 0.0717], ["N", "2a", 0.0393, 0.6927, 0.995], ["N", "2a", 0.0158, 0.1799, 0.5023], ["N", "2a", 0.23, 0.4636, 0.8574], ["N", "2a", 0.2756, 0.9673, 0.8528], ["N", "2a", 0.3718, 0.2779, 0.2703], ["N", "2a", 0.4317, 0.7685, 0.2567], ["N", "2a", 0.4134, 0.9104, 0.6539], ["N", "2a", 0.4774, 0.4072, 0.6702], ["H", "2a", 0.1088, 0.0853, 0.7789], ["H", "2a", 0.1796, 0.5866, 0.7878], ["H", "2a", 0.2323, 0.0331, 0.6003], ["H", "2a", 0.3232, 0.7464, 0.3224], ["H", "2a", 0.2782, 0.2595, 0.3396], ["H", "2a", 0.299, 0.2409, 0.2043], ["H", "2a", 0.3053, 0.3368, 0.9099], ["H", "2a", 0.3977, 0.5347, 0.6192], ["H", "2a", 0.3991, 0.73, 0.191], ["H", "2a", 0.4656, 0.8462, 0.9084]], "relaxed_in": "r²SCAN+rVV10", "starting_structure": "a measured one from the Crystallography Open Database"}, "ground_state": {"method": "r²SCAN+rVV10", "program": "dft", "energy_above_hull_meV_per_atom": 422, "magnetic_order": "none"}, "notes_on_the_results": {"notes": ["Every transition is moved up by 1.17 eV, which makes the least direct gap 3.46 eV, as in HSE06. The band gap in HSE06 is 3.30 eV, and without phonons nothing is absorbed between the two.", "The transition across r²SCAN+rVV10's least direct gap, at the zone-boundary point k = (0.5, 0, −0.5), is weak: its Kane energy 2|p|²/m is 0.11 eV, as a mean over polarisations. That is summed over the 2 transitions within about 0.03 eV of the lowest. No transition at that point up to 3.0 eV higher has a mean Kane energy of 1 eV.", "Some polarisation reaches 1 per μm at 3.47 eV, and at 3.81 eV all of them do, a spread of 0.34 eV. The first polarisation lies at 31° from a and the last at 30° from c, 83° apart. In between, the strongest absorption falls back to 1.9 per μm, at 3.78 eV.", "Up to 10 eV, the mean ε₂, smoothed by 0.1 eV, has peaks of 3.2 at 4.2 eV, 4.2 at 5.8 eV, 3.4 at 6.8 eV and 2.6 at 8.2 eV."]}, "run_times": {"this_property": ["HSE06 single point with band energies (68 atoms, 20 k-points, bands at 6 k-points): 80 s on 32 vCPUs (AMD EPYC).", "r²SCAN+rVV10 single point with independent-particle optics (68 atoms, 32 k-points, 320 bands, k·p interpolation between the k-points): 1.8 min on 16 vCPUs (AMD EPYC).", "r²SCAN+rVV10 single point with independent-particle optics (68 atoms, 32 k-points, 1 k-point for the optics, 88 empty bands): 69 s on 16 vCPUs (AMD EPYC).", "Together these used 90 vCPU-minutes."]}}